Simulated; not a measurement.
{"formula": "CaIrIn", "space_group": "P-62m", "property": "orbital make-up of the electronic states", "method": {"name": "r²SCAN, with Löwdin's projections of the states", "program": "our DFT code", "known_error": "In our tests on 61 crystals, our DFT code and VASP agreed within 0.05 eV on a centre and 1 point on a share nine times in ten, but another choice of orbitals often changes a share by 10 to 60% of itself, and typically moves a centre by 0.1 eV, or by 0.3 for an early metal's d and 0.7 for a metal's p."}, "notes": ["Our DFT code projects the states on free atoms' orbitals, made orthogonal by Löwdin's method, and our own script averages over energy, so counts and shares are approximate.", "A shell's centre is the mean energy of the middle 80% of its filled states, over all its element's atoms, and its marks are the means around their 10% and 90% points. Its count includes its share of the bonds, so a formally empty shell has one too.", "Energies are from the Fermi level, and states are counted down to −12 eV, or −17 for In 5s and In 5p. A shell may have gaps between its marks, so its centre is a mean and needn't be a level. Weight in a distant band can pull a mark far out, and the centre too.", "Densities of states are of both spins, and are converged to about 5%, except beside narrow peaks and in dips. Those at the Fermi level are averaged over about 0.1 eV, so beside a steep edge they take in its tail.", "The rest of the states lies in shells that aren't named, such as most elements' outer s, or in no orbital, as between the atoms. Most metals' empty p shells aren't projected on, so their neighbours' counts and shares take in part of that weight.", "The empty d shell of Ca is projected on for the shares, and not for the counts.", "The d shell of Ca is wide enough to take in part of the neighbours' states, so its weight at the Fermi level can be too high.", "These states are calculated without spin–orbit coupling, which would split In 5p and Ir 5d."], "caution": "The crystal's structure or ground state is in some doubt; see the notes after the results.", "values": {"filled_shells": {"Ir 5d": {"electrons_per_atom": 8.5, "centre_eV": -1.9, "lower_mark_eV": -3.1, "upper_mark_eV": -1.1}, "In 5s": {"electrons_per_atom": 1.3, "centre_eV": -5.86, "lower_mark_eV": -8.0, "upper_mark_eV": -2.0}, "In 5p": {"electrons_per_atom": 2.2, "centre_eV": -2.97, "lower_mark_eV": -5.8, "upper_mark_eV": -0.7}}, "states_at_the_fermi_level_per_eV_per_atom": 0.38, "mean_states_per_eV_per_atom_in_ranges_from_the_fermi_level": {"−1.5 to 0 eV": 0.65, "−0.3 to 0 eV": 0.32, "0 to 0.3 eV": 0.4, "0 to 1.5 eV": 0.51}, "shares_at_the_fermi_level_percent": {"Ir 5d": 37, "In 5p": 31, "Ca 3d": 13, "In 5s": 7, "the rest": 13}, "states_at_the_fermi_level_per_eV_per_atom_of_its_element": {"Ca 3d": 0.15, "Ir 5d": 0.42, "In 5s": 0.075, "In 5p": 0.36}}, "structure": {"cell": {"a": 7.251, "c": 4.259}, "sites": [["Ca", "3f", 0.4135, 0, 0], ["Ir", "1a", 0, 0, 0], ["Ir", "2d", "1/3", "2/3", 0.5], ["In", "3g", 0.7471, 0, 0.5]], "relaxed_in": "r²SCAN", "starting_structure": "a calculated one from the Alexandria database"}, "ground_state": {"method": "r²SCAN", "program": "our DFT code", "energy_above_hull_meV_per_atom": 64, "magnetic_order": "none"}, "notes_on_the_results": {"notes": ["Within 1.5 eV of the Fermi level the density of states, per eV and atom and averaged over about 0.1 eV, is highest (2.84) at the lower end of that range. Within 1.5 eV of the Fermi level it is lowest (0.27) at −0.25 eV.", "The remaining notes are on the crystal's structure and ground state.", "Another structure of this formula, one built by analogy with a form of CaRhIn, in space group Pnma, lies 24 meV per atom below the crystal."]}, "run_times": {"this_property": ["Our DFT code, r²SCAN single point with density of states, 2 runs (9 atoms, 288 k-points, 1,936-point k-mesh for the density of states): 14 to 36 s each on 16 vCPUs.", "Of these, the runs added for the analysis of the shells (methods run: r²SCAN) used 9.6 vCPU-minutes.", "Of these, the runs added for the analysis of the Fermi level (methods run: r²SCAN) used 3.7 vCPU-minutes.", "A calculation may also rest on runs that weren't added for it."]}}